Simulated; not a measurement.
{"formula": "BaMg6Si2", "space_group": "P4/mmm", "property": "electric field gradients and quadrupole couplings", "method": {"name": "r²SCAN", "program": "dft", "known_error": "In our tests on 74 crystals, 83 quadrupole couplings of various elements lay typically 10% from the measured ones, and within 25% four times in five, though small ones can be far off."}, "caution": "Some of these results are doubtful; see the notes after them.", "values": {"sites": null}, "structure": {"cell": {"a": 4.565, "c": 10.118}, "sites": [["Ba", "1a", 0, 0, 0], ["Mg", "1b", 0, 0, 0.5], ["Mg", "1d", 0.5, 0.5, 0.5], ["Mg", "4i", 0, 0.5, 0.2802], ["Si", "2h", 0.5, 0.5, 0.1253]], "relaxed_in": "r²SCAN", "starting_structure": "a calculated one from the Alexandria database"}, "ground_state": {"method": "r²SCAN", "program": "dft", "energy_above_hull_meV_per_atom": 34, "magnetic_order": "none"}, "notes_on_the_results": {"notes": ["The gradients are for atoms at rest. Vzz is the tensor's principal value of largest size, in 10²¹ V/m², and η its asymmetry. C_Q is the size of eQVzz/h, for ²⁵Mg, which has spin 5/2 and Q = +199 mb (Stone, IAEA, INDC(NDS)-0833, 2021). A site's number counts its element's sites in the structure's order. None is given as a value, since a gradient at Mg didn't settle.", "At Mg1, Vzz = −0.54 along c and η = 0, so ²⁵Mg has C_Q = 2.61 MHz and its highest NQR line at 0.783 MHz.", "The gradient at Mg2 didn't settle, since its Vzz of about +0.10 changes by 0.09 on a coarser mesh of k-points.", "At Mg3, Vzz = ±0.92 and η = 0.98, so ²⁵Mg has C_Q = 4.42 MHz and its highest NQR line at 1.17 MHz.", "Vzz at other sites: Ba +5.24, Si +3.69.", "At another element's site that isn't called unsure, a coarser mesh of k-points may change the gradient by up to a quarter, or by 0.04 × 10²¹ V/m² where it is small."]}, "run_times": {"this_property": ["r²SCAN single point with electric field gradients (9 atoms, 1,960 k-points): 10 s on 16 vCPUs (AMD EPYC).", "r²SCAN single point with electric field gradients (9 atoms, 968 k-points): 18 s on 4 vCPUs (AMD EPYC).", "Together these used 3.9 vCPU-minutes."]}}